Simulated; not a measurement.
{"formula": "Ba2HfSe2S2", "space_group": "I4/mmm", "property": "point defect", "of": {"defect": "Ba vacancy"}, "method": {"name": "DD-RSH-CAM supercell at one k-point, with the atoms held where r²SCAN+rVV10 left them after a search in PBEsol, and corrected for its size", "program": "VASP 6.6.1, with our DFT code for the band gap and the permittivities, and pydefect 0.10.1 for the correction"}, "notes": ["Charges from +4 to −2 were calculated, in a supercell of 56 atoms whose images lie 9.9 Å apart. There, at one mean-value k-point, away from Γ, VASP relaxed 34 defect structures with PBEsol, and then, with r²SCAN+rVV10, the best at each charge that the defect held. A relaxation stops, often at its first step in the second functional, once it is predicted to gain under 4 meV more in the first or 8 meV in the second, and that gain is counted. One that runs out of steps may have up to 50 meV left. The size correction (after Kumagai and Oba) uses a static permittivity of 17 to 30 by axis.", "At a charge of 0 or above, the vacancy's holes can bond the anions around it in many ways. So further starting structures brought those anions together, or moved one towards the empty site. The most promising new structures, if any, were also relaxed in r²SCAN+rVV10, and count where it finds them clearly lower. A still lower one isn't ruled out.", "Only the nearest neighbours are listed, so longer bonds may be left out.", "The remaining notes are on the crystal's structure and ground state.", "With spin–orbit coupling a gap in r²SCAN+rVV10 is usually too narrow, so it needn't be nearer the real one than the gap without."], "caution": "Some of these results are doubtful; see the notes after them.", "values": {"host_band_gap_eV": 1.74, "stable_charges": null, "transition_levels": [{"charges": "+4/+2", "above_valence_band_eV": null, "below_conduction_band_eV": null}, {"charges": "+2/-2", "above_valence_band_eV": null, "below_conduction_band_eV": null}]}, "structure": {"cell": {"a": 4.939, "c": 16.352}, "sites": [["Ba", "4e", 0, 0, 0.3611], ["Hf", "2a", 0, 0, 0], ["Se", "4e", 0, 0, 0.1644], ["S", "4c", 0, 0.5, 0]], "relaxed_in": "r²SCAN+rVV10", "starting_structure": "a calculated one from the Alexandria database"}, "ground_state": {"method": "r²SCAN+rVV10", "program": "our DFT code", "energy_above_hull_meV_per_atom": 0, "magnetic_order": "none"}, "notes_on_the_results": {"notes": ["VASP then ran DD-RSH-CAM on five of the defect's structures and on the perfect cell, with the atoms held. Those are the states that were stable in r²SCAN or might become so, and the hybrid hasn't tested any other charge. The valence-band top is the perfect cell's highest level, moved by r²SCAN's step from its k-point to the true top, and the gap of 1.7 eV is DD-RSH-CAM's by our DFT code. These values leave out spin–orbit coupling, which narrows the ground state's gap by 0.11 eV. DD-RSH-CAM's share of exact exchange falls from 100% at short range to 15% at long range, which is the inverse of the crystal's electronic permittivity, and is half way between at 0.4 Å. Where a band edge is made of d levels whose shell isn't full, DD-RSH-CAM's gap can be far too wide: by 1 to 3 eV in the monoxides from MnO to NiO (Liu et al., 2020, J. Phys.: Condens. Matter 32, 015502). In our tests it is 0.7 eV too wide in TiO₂, whose shell is empty, and in LiCoO₂, whose cobalt has no moment, it is 6.5 eV where HSE06 gives 4.2.", "As the Fermi level rises through the gap, the defect's charge seems to go from +4 to +2, then −2. (+4/+2) isn't settled, and came out 0.52 eV above the valence-band top and 1.22 eV below the conduction-band bottom. It takes more than one electron at once (negative U), and there the charge +3 lies 0.29 eV higher. (+2/−2) isn't settled: at a charge of −1, its hole might trap itself in so polar a crystal, and no distortion that would trap it was calculated. Whatever that state's energy, the charges 0 and −2 cross 0.82 eV above the valence-band top and 0.92 eV below the conduction-band bottom. The charge of +2 may not be stable at all, since the state at a charge of −1 may lie lower.", "Counting from the valence-band top, the study from r²SCAN+rVV10's energies, in HSE06's gap of 1.4 eV, has (+4/+3) at 0.17 eV; (+3/+2) at 0.19 eV; (+2/−2) unsettled at 0.80 eV. That puts (+4/+3) 1.23 eV and (+3/+2) 1.21 eV below HSE06's conduction-band bottom.", "At a charge of −2, its 5 nearest Se (at first 3.22 to 3.52 Å away) move about 0.1 Å outwards, and its 4 nearest S (at first 3.36 Å away) move by under 0.05 Å on average. At a charge of +2, one Se atom nearby moves 2.6 Å towards the site, and then has 2 Se at 2.40 Å. At a charge of +4, one Se atom nearby moves 2.6 Å towards the site, and then has 2 Se at 2.38 to 2.41 Å, and 5 atoms have between them formed 1 S–Se bond of 2.25 Å and 2 Se–Se bonds of 2.38 to 2.41 Å.", "These further numbers aren't settled. By DD-RSH-CAM's own states, at +4, +3, +2, 0 and −2, (+2/−2) lies 0.63 eV below the conduction-band bottom.", "The remaining notes are on the crystal's structure and ground state.", "At its size, the gap in r²SCAN+rVV10 is typically 20 to 40% too narrow, by our tests, and can be under half the real one."], "on_the_method": {"known_error": "This sort of defect wasn't checked systematically, but donors' levels deeper than 0.1 eV were 0.4 eV from measured ones on average, and anion vacancies' 0.2 eV."}}, "run_times": {"this_property": ["Our DFT code, r²SCAN DFPT permittivity and Born charges with their ground state (7 atoms, 147 k-points, further k-points of its own for the field's response): 23 s on 16 vCPUs (AMD EPYC).", "Our DFT code, RPA@r²SCAN dielectric matrix at one q-point with its ground state (7 atoms, 9 k-points, 832 empty bands, 150 eV screening cutoff): 9 s on 16 vCPUs (AMD EPYC).", "Our DFT code, DD-RSH-CAM single point (7 atoms, 72 k-points): 25 s on 16 vCPUs (AMD EPYC).", "Our DFT code, DD-RSH-CAM's screened stand-in single point with band energies (7 atoms, 72 k-points, bands at 1 k-point): 66 s on 16 vCPUs (Intel Xeon).", "Our DFT code, r²SCAN single point, 2 runs (7 atoms): 9 s (75 k-points) and 11 s (243 k-points) on 4 vCPUs (AMD EPYC).", "Our DFT code, r²SCAN single point with band energies, 2 runs (7 atoms, 147 k-points): 10 s (bands at 7 k-points) and 16 s (bands at 65 k-points) on 4 vCPUs (AMD EPYC).", "Our DFT code, HSE06 single point with band energies (7 atoms, 72 k-points, bands at 1 k-point): 33 s on 16 vCPUs (AMD EPYC).", "Our DFT code, r²SCAN single point with band energies (7 atoms, 147 k-points, bands at 4 k-points): 15 s on 4 vCPUs (Intel Xeon).", "Our DFT code, r²SCAN DFPT Γ-point phonons, permittivity and Born charges with their ground state (7 atoms, 147 k-points, further k-points of its own for the field's response): 24 s on 16 vCPUs (AMD EPYC).", "pydefect, finite-size charge corrections, 33 runs: 2 to 4 s each on 4 vCPUs, summing to 81 s.", "Its runs, timed or not, include those on the perfect crystal, and the semilocal search for the defect's structures."]}}